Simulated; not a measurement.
{"fragment": "C", "formula": "C", "covered_by": "C*, 6 in the cell, or 5.6 a nm²", "face": "Rh(211)", "about": "Part of a network of reactions for the thermal atomic layer deposition of Rh on itself. The slab was cut from the crystal at rev-vdW-DF2's lattice (a = 3.811 Å), and is 8.4 Å thick, with its lowest 50% of atoms held. It has (111) terraces three atoms wide, between (100) steps. In rev-vdW-DF2's tests of this slab with Cl, CO and an adatom, a finer k-mesh than the energies' moved an energy of adsorption by up to 0.02 eV (1.3%), a wider cell (where the site was the same) by 0.006 eV (0.4%), and more held layers by 0.03 eV (1.7%), where the percentages are of those energies' mean size. The clean slab has no moment in rev-vdW-DF2, but r²SCAN+rVV10 has a magnetic state that is 2 meV an atom lower, which isn't used.", "method": "Plane-wave PAW DFT in our DFT code. rev-vdW-DF2 made the structures and vibrations, from starts that learned potentials proposed, and r²SCAN+rVV10, optB88-vdW and RPBE are single points on those structures. optB88-vdW is close kin to rev-vdW-DF2, so their agreement shows little. RPBE has no dispersion, so it binds large fragments too weakly, to the slab and to each other. A star marks what is adsorbed. Energies are electronic, with no zero-point energy unless they say so. PET-MAD ran with D3 dispersion. The slab is Rh72, with its lowest 36 atoms held, in a cell of 1.07 nm² by 22.5 Å, with a dipole correction. Its k-mesh is 2×2 shifted for structures and 3×3 for energies, which are extrapolated from a Gaussian smearing of 0.2 eV. Each energy had a search for lower electronic states. rev-vdW-DF2's also tested for a magnet, and the other methods have spin only where it found one. In a bond or a structure the slab's atoms are marked (s) and the layer's (l), and z is from the slab's highest atom under the layer alone. Atoms count as bonded within 1.22 times the sum of their covalent radii plus 0.1 Å, and hollows of different stacking aren't told apart. Wavenumbers are with the slab held still, so by the reduced mass the stretch of a bond to one of its atoms is too low, by up to about half where that atom is much the lighter. The layer is held still too, so the stretch of a heavy atom's bond to one of its light atoms can be several times too low. The layer's copies are spectators, and whatever the equation names is added to them. Every structure has that same count, which stay whole on the slab but are arranged anew, and its energy is taken against the layer alone, as its own search arranged it, which needn't be the lowest way. What is added can squeeze the spectators into the rest of a small cell, which can cost more than on a wide face at this coverage. Only a metal atom that is added, bare or in a complex, may bond to spectators, and not if one of its ligands is their like. Any other bond to one counts as another species, and so as another step. Whether such a layer would form, or last at a process's temperature, isn't tested here.", "the_layer_alone_in_rev-vdW-DF2": {"copies_by_their_bonds": {"C to 5 Rh": 4, "C to 3 Rh": 2}, "copies_under_a_slab_atom": 4, "it_rebuilds_the_face": "It moves atoms of the slab by up to about 1.1 Å."}, "known_errors": ["Against 9 binding energies of H, O and small molecules on Ru, Rh and Ir, derived from measurements, the mean absolute error was 0.33 eV (29% of the mean size) in rev-vdW-DF2, 0.49 (43%) in r²SCAN+rVV10, 0.33 (29%) in optB88-vdW and 0.29 (25%) in RPBE. In rev-vdW-DF2, all of them were too strong. RPBE's error is mostly that of NH₃ and two alkanes, which it binds too weakly or not at all. In rev-vdW-DF2, 7 differences between them of over 0.2 eV (0.61 on average) were 25% off, and 100% had the right sign. So rev-vdW-DF2 missed our pass mark (0.2 eV and 25%, with differences under 50% off and 85% right in sign). Trends between faces are barely tested. No measured case had a halogen, a precursor or a large ligand, or was on Mo or a compound.", "That check is of clean faces. Among spectators only two values were checked, water's binding among O on Ru and CO's barrier to burning among O on Rh (with 0.44 of a layer, against the measured 0.5), and the mean absolute error was 0.18 eV (20% of the mean size) in rev-vdW-DF2, 0.33 (37%) in r²SCAN+rVV10, 0.18 (21%) in optB88-vdW and 0.27 (30%) in RPBE. These are too few for a pass.", "A lower arrangement may exist. A fragment that is no step's reactant has seldom had such a start.", "Of 161 random states and tops on covered faces, a search twice as long from another seed found one lower by over 0.1 eV for 29 (18%), by 1.12 eV at most, and only a higher one for 25. It found one for 1 of the 2 that had none.", "In 14 random cases with no spin in the narrower cells, VASP's r²SCAN+rVV10 gave the saddles' heights over their two ends within 0.008 eV of this program's on average (1.0% of their mean size), and 0.04 eV at worst."], "search": "The learned potential PET-MAD relaxed 124 starts, and then 64 changes to the lowest. Some were set aside, as it bonded to a spectator (1 start). Another learned potential relaxed the lowest again. DFT relaxed 5 of the proposed structures.", "reaction": "CH4(g) → C* + 2 H2(g)", "its_energy_eV": {"covered": {"rev-vdW-DF2": 1.61, "r²SCAN+rVV10": 1.67, "optB88-vdW": 1.75, "RPBE": 2.06, "range": "0.45 eV, 25% of their mean size (0.14 eV without RPBE)", "signs": "agree"}, "clean": {"rev-vdW-DF2": 0.93, "r²SCAN+rVV10": 0.93, "optB88-vdW": 1.07, "RPBE": 1.34}}, "rise_from_the_clean_face_eV": {"rev-vdW-DF2": 0.68, "r²SCAN+rVV10": 0.74, "optB88-vdW": 0.68, "RPBE": 0.72, "range": "0.06 eV, 9% of their mean size (0.06 eV without RPBE)", "signs": "agree"}, "in_rev-vdW-DF2": {"bonded": "C to 5 Rh", "bonded_on_the_clean_face": "C to 5 Rh", "bonds_to_the_slab_Å": {"C1–Rh(s)": [1.95, 1.97, 2.01, 2.02, 2.02]}, "bader_charge_e": -0.49, "work_function_eV": {"the_layer_alone": 5.21, "with_it": 5.34}, "wavenumbers_cm-1": "376 592 614", "to_the_nearest_spectators_Å": ["C1–C(l) 2.67", "C1–C(l) 2.84", "C1–C(l) 3.32"], "structure_Å": "C1 0.00 0.00 -1.35; Rh(s) -0.68 -0.83 -3.06; Rh(s) -0.25 1.82 -2.17; Rh(s) 1.83 0.09 -2.16; Rh(s) 0.53 -1.59 -0.31; Rh(s) -1.71 0.02 -0.41; C(l) -2.08 1.68 -1.35; C(l) 2.25 -1.74 -1.34; C(l) -0.74 -3.02 -0.19"}, "run_times": ["a search for a fragment's layers with the learned potential PET-MAD (90 atoms): 3,652 s on 16 vCPUs (AMD EPYC).", "anneals by molecular dynamics, and relaxations with a learned potential, and not DFT (78 atoms): 40 s on one shared H100.", "relaxations with a learned potential, and not DFT, 2 runs (78 to 79 atoms): 1 to 2 s each on one shared H100.", "rev-vdW-DF2 relaxation of a slab in our DFT code, 10 runs (78 to 79 atoms): 52 to 274 s each on 16 vCPUs (AMD EPYC, Intel Xeon).", "rev-vdW-DF2 single point on a slab in our DFT code, with a search for lower electronic states, 5 runs (78 to 79 atoms): 64 to 1,038 s each on 16 vCPUs (AMD EPYC, Intel Xeon).", "a search for a fragment's poses with the learned potential PET-MAD (73 atoms): 63 s on 16 vCPUs (AMD EPYC).", "a search for a fragment's poses among spectators with the learned potential PET-MAD (79 atoms): 273 s on 16 vCPUs (AMD EPYC).", "r²SCAN+rVV10 single point on a slab in our DFT code, with a search for lower electronic states, 2 runs (78 to 79 atoms): 115 to 549 s each on 16 vCPUs (AMD EPYC, Intel Xeon).", "optB88-vdW single point on a slab in our DFT code, with a search for lower electronic states, 2 runs (78 to 79 atoms): 47 to 53 s each on 16 vCPUs (AMD EPYC).", "RPBE single point on a slab in our DFT code, with a search for lower electronic states, 2 runs (78 to 79 atoms): 45 to 48 s each on 16 vCPUs (AMD EPYC).", "rev-vdW-DF2 force constants of an adsorbate by finite differences in our DFT code (79 atoms): 100 s on 16 vCPUs (AMD EPYC)."]}